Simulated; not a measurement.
{"formula": "PtSi64", "space_group": "R-3m", "property": "orbital make-up of the electronic states", "method": {"name": "r²SCAN, with Löwdin's projections of the states", "program": "our DFT code", "known_error": "In our tests on 61 crystals, our DFT code and VASP agreed within 0.05 eV on a centre and 1 point on a share nine times in ten, but another choice of orbitals often changes a share by 10 to 60% of itself, and typically moves a centre by 0.1 eV, or by 0.3 for an early metal's d and 0.7 for a metal's p."}, "notes": ["Our DFT code projects the states on free atoms' orbitals, made orthogonal by Löwdin's method, and our own script averages over energy, so counts and shares are approximate.", "A shell's centre is the mean energy of the middle 80% of its filled states, over all its element's atoms, and its marks are the means around their 10% and 90% points. Its count includes its share of the bonds, so a formally empty shell has one too.", "Energies are from the valence-band top, and states are counted down to −12 eV, or −17 for Si 3p. A shell may have gaps between its marks, so its centre is a mean and needn't be a level. Weight in a distant band can pull a mark far out, and the centre too.", "The shares of the highest filled and the lowest empty state are means over any states that are degenerate with them. Those within 0.3 eV can differ, since a flatter band nearby can outweigh that state.", "These states are calculated without spin–orbit coupling, which would split Pt 5d.", "The remaining notes are on the crystal's structure and ground state.", "In an intermetallic compound, boride, carbide or silicide of a transition metal, the gap in r²SCAN can be too wide as well as too narrow."], "caution": "Some of these results are doubtful; see the notes after them.", "values": {"filled_shells": {"Pt 5d": {"electrons_per_atom": 9.1, "centre_eV": -4.19, "lower_mark_eV": -7.6, "upper_mark_eV": -1.5}, "Si 3p": {"electrons_per_atom": 2.8, "centre_eV": -3.89, "lower_mark_eV": -8.7, "upper_mark_eV": -1.5}}, "shares_within_0.3_eV_of_the_valence_band_top_percent": {"Si 3p": 87, "Pt 5d": 7, "the rest": 6}, "shares_within_0.3_eV_of_the_conduction_band_bottom_percent": {"Si 3p": 54, "the rest": 46}, "shares_of_the_highest_filled_state_percent": {"Si 3p": 89, "Pt 5d": 4, "the rest": 8}, "shares_of_the_lowest_empty_state_percent": {"Si 3p": 55, "the rest": 44}}, "structure": {"cell": {"a": 15.456, "c": 18.919}, "sites": [["Pt", "3a", 0, 0, 0], ["Si", "6c", 0, 0, 0.1847], ["Si", "6c", 0, 0, 0.3102], ["Si", "18h", 0.0829, 0.9171, 0.3534], ["Si", "18h", 0.0829, 0.9171, 0.4784], ["Si", "18h", 0.0846, 0.9154, 0.8534], ["Si", "18h", 0.0884, 0.9116, 0.9777], ["Si", "18h", 0.1648, 0.8352, 0.6425], ["Si", "18h", 0.1666, 0.8334, 0.5182], ["Si", "36i", 0.0002, 0.2499, 0.3133], ["Si", "36i", 0.0005, 0.2507, 0.8113]], "relaxed_in": "r²SCAN", "starting_structure": "a calculated one from the Open Quantum Materials Database"}, "ground_state": {"method": "r²SCAN", "program": "our DFT code", "energy_above_hull_meV_per_atom": 38, "magnetic_order": "none"}, "notes_on_the_results": {"notes": ["The rest of the states lies in shells that aren't named, such as most elements' outer s, or in no orbital, as between the atoms. At the conduction-band bottom it is so large that the named shells are a poor description. Most metals' empty p shells aren't projected on, so their neighbours' counts and shares take in part of that weight."]}, "run_times": {"this_property": ["Our DFT code, r²SCAN single point with density of states (65 atoms, 3×3×3 k-mesh, 5×5×5 k-mesh for the density of states): 87 s on 16 vCPUs (AMD EPYC)."]}}